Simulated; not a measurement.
{"formula": "KSbO3", "space_group": "R-3", "property": "refractive index and optical absorption", "method": {"name": "r²SCAN by independent particles, moved to HSE06's gap, without excitons, local fields, phonons or spin–orbit coupling", "program": "dft", "known_error": "In our tests on 54 crystals with direct gaps over 1.2 eV, it missed the refractive index measured below the gap by 3% on average, while Abbe numbers were about a quarter too high, and absorption near the edge was often only half the measured."}, "notes": ["If p, d or f levels of Sb form a band edge, spin–orbit coupling mixes them, which can brighten a weak or forbidden transition, though not one that parity forbids.", "The remaining notes are on the crystal's structure and ground state.", "A real form can lie above another if it is made at high pressure or temperature. DFT can also misrank two forms, as r²SCAN puts rutile above anatase, and hcp Co above bcc.", "The gap in r²SCAN is typically 20 to 30% too narrow, by our tests."], "caution": "The crystal's structure or ground state is in some doubt; see the notes after the results.", "structure": {"cell": {"a": 5.397, "c": 18.313}, "sites": [["K", "6c", 0, 0, 0.1416], ["Sb", "6c", 0, 0, 0.336], ["O", "18f", 0.0049, 0.4, 0.9379]], "relaxed_in": "r²SCAN", "starting_structure": "a calculated one from the Materials Project"}, "values": {"refractive_index_at_long_wavelengths": 1.74, "electronic_permittivity": 3.02, "refractive_index_at_589_nm": 1.76, "refractive_index_at_589_nm_by_polarisation": {"across c": 1.78, "along c": 1.74}, "birefringence_at_long_wavelengths": 0.036, "birefringence_at_589_nm": 0.04, "abbe_number": 42, "onset_of_direct_absorption_at_1_per_μm_eV": 5.19, "onset_above_band_gap_eV": 0.56, "onset_of_direct_absorption_at_10_per_μm_eV": 5.45, "direct_absorption_at_589_nm_per_μm": 0, "efficiency_of_an_ideal_solar_cell_0.5_μm_thick_by_direct_absorption_percent": 0.0}, "ground_state": {"method": "r²SCAN", "program": "dft", "energy_above_hull_meV_per_atom": 6, "magnetic_order": "none"}, "notes_on_the_results": {"notes": ["Every transition is moved up by 1.04 eV, which makes the least direct gap 4.84 eV, as in HSE06. The band gap in HSE06 is 4.64 eV, and without phonons nothing is absorbed between the two.", "The transition across r²SCAN's least direct gap, at Γ, is forbidden or nearly so: its Kane energy 2|p|²/m is under 0.01 eV. The first transition at that point whose mean Kane energy is 1 eV or more lies 0.38 eV higher.", "Direct absorption that is under 1 per μm, but can still matter in a thick piece, begins at the least direct gap of 4.84 eV.", "The polarisations' onsets lie close together: their spread, from where one reaches 1 per μm to where all do, is 0.01 eV.", "Up to 12 eV, the mean ε₂, smoothed, has peaks of 1.9 at 6.6 eV, 2.5 at 9.2 eV, 5.3 at 10.1 eV and 4.6 at 11.2 eV.", "The onsets share the error of HSE06's gap. In our tests on crystals other than halides to which it gave 4 to 6 eV, HSE06 missed 14 measured band gaps by 0.4 eV on average, nearly always too narrow, and 28 edges of absorption by as much, either way.", "The remaining notes are on the crystal's structure and ground state.", "The crystal lies 6 meV per atom above another structure of this formula, a measured one (COD 1011292) in space group Pn-3."]}, "run_times": {"this_property": ["HSE06 single point with band energies (10 atoms, 36 k-points, bands at 3 k-points): 29 s on 16 vCPUs (Intel Xeon).", "r²SCAN single point with independent-particle optics, 2 runs (10 atoms, 128 k-points): 8 s (1 k-point for the optics, 19 empty bands) and 2.8 min (33 empty bands) on 4 vCPUs (AMD EPYC).", "Together these used 20 vCPU-minutes."]}}